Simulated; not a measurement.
{"formula": "Sc2Br3", "space_group": "C2/m", "property": "spin–orbit splittings at the band edges", "method": {"name": "r²SCAN with spin–orbit coupling", "program": "dft", "known_error": "In our tests on 11 semiconductors with no atom heavier than tellurium, r²SCAN's split-off energies were typically 5% under the measured ones (in Carrier and Wei, arXiv:cond-mat/0403409), while its gaps are usually too narrow, and its spin splittings have had only one test against measurement (Sakano et al., arXiv:1205.3005)."}, "notes": ["The bands, and so the gap, were made self-consistent with spin–orbit coupling, with no atom moved.", "The crystal has an inversion, which with time reversal keeps every level twofold, so no band's spins are split.", "Coordinates of k are in the reciprocal axes of the conventional cell."], "caution": "The crystal's structure or ground state is in some doubt; see the notes after the results.", "values": {"r²SCAN_gap_without_the_coupling_eV": 0.67, "r²SCAN_gap_with_the_coupling_eV": 0.67, "valence_top_at": "Γ", "conduction_bottom_at": "near k = (0, 0.44, 0.5)", "valence_spin_splitting_meV": 0, "valence_spin_splitting_coefficient_α_eV_Å": 0, "conduction_spin_splitting_meV": 0, "conduction_spin_splitting_coefficient_α_eV_Å": 0}, "structure": {"cell": {"a": 16.684, "b": 3.637, "c": 9.739, "beta": 109.71}, "sites": [["Sc", "4i", 0.0782, 0, 0.2504], ["Sc", "4i", 0.4192, 0, 1.0341], ["Br", "4i", 0.0806, 0, 0.752], ["Br", "4i", 0.2005, 0, 0.1325], ["Br", "4i", 0.3597, 0, 0.5436]], "relaxed_in": "r²SCAN+rVV10", "starting_structure": "a calculated one, made by putting other elements into a structure from the Materials Project or the Crystallography Open Database and relaxing it with the learned potential PET-OMat"}, "ground_state": {"method": "r²SCAN+rVV10", "program": "dft", "energy_above_hull_meV_per_atom": 0, "magnetic_order": "none"}, "notes_on_the_results": {"notes": ["Without the coupling, neither edge is a threefold level that lies clear of the other bands, so no split-off energy is given.", "The remaining notes are on the crystal's structure and ground state.", "The crystal's relaxation moved far from the starting structure.", "An estimate puts this formula's other structure higher. It rests on a stored DFT result in the DFT code's r²SCAN, shifted by a fit to the scale of the DFT code's r²SCAN+rVV10. Only the shift depends on a structure that a learned potential relaxed.", "At its size, the gap in r²SCAN+rVV10 is typically 20 to 40% too narrow, by our tests, and can be under half the real one."]}, "run_times": {"this_property": ["r²SCAN single point, 2 runs (10 atoms): 15 s (60 k-points) and 27 s (144 k-points) on 4 vCPUs (Intel Xeon).", "r²SCAN single point with band energies (10 atoms, 96 k-points, bands at 157 k-points): 15 s on 16 vCPUs (Intel Xeon).", "r²SCAN single point with band energies (10 atoms, 96 k-points, bands at 13 k-points): 24 s on 4 vCPUs (Intel Xeon).", "r²SCAN+SOC single point with band energies (10 atoms, 60 k-points, with a search for the band edges over many further k-points): 15 s on 16 vCPUs (Intel Xeon).", "Together these used 12 vCPU-minutes."]}}